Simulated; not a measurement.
{"formula": "Zr2RuAl3", "space_group": "P6_3/mmc", "property": "plasma frequency and Fermi velocity", "method": {"name": "r²SCAN", "program": "The DFT code and BoltzTraP2 26.3.1", "known_error": "In our tests on 28 metals, its plasma frequencies missed the measured ones by 13% in the median and were mostly too high, most of all in the magnets Fe and FeSn, at 1.7 and 2.6 times the measured."}, "notes": ["BoltzTraP2 interpolated the bands from 576 irreducible k-points. The sums over the Fermi surface are at 300 K, without spin–orbit coupling. The plasma frequency is Drude's, unscreened. All electrons are taken to have one mean free path λ, which isn't calculated. Correlations that make electrons heavier are left out.", "These are the figures of the magnetic order that is given, and can change much with that order."], "caution": "The crystal's structure or ground state is in some doubt; see the notes after the results.", "structure": {"cell": {"a": 5.289, "c": 8.471}, "sites": [["Zr", "4f", "1/3", "2/3", 0.0565], ["Ru", "2a", 0, 0, 0], ["Al", "6h", 0.8341, 0.6682, 0.25]], "relaxed_in": "r²SCAN", "starting_structure": "a calculated one, made by putting other elements into a structure from the Materials Project or the Crystallography Open Database and relaxing it with the learned potential PET-OMat"}, "values": {"plasma_frequency_eV": 2.97, "rms_fermi_velocity_1e5_m_per_s": 3.19, "resistivity_times_mean_free_path_1e-16_ohm_m2": 20.0, "lowest_plasma_frequency_eV": 2.17, "highest_plasma_frequency_eV": 4.13, "resistivity_times_mean_free_path_along_best_axis_1e-16_ohm_m2": 11.6, "resistivity_times_mean_free_path_along_worst_axis_1e-16_ohm_m2": 31.6, "spin_polarisation_of_current_percent": 13}, "ground_state": {"method": "r²SCAN", "program": "dft", "energy_above_hull_meV_per_atom": 3, "magnetic_order": "ferromagnetic"}, "notes_on_the_results": {"notes": ["The plasma frequency is 2.17 eV in the ab plane and 4.13 along c, with a root mean square of 2.97.", "The resistivity times λ is 31.6 × 10⁻¹⁶ Ω m² in the ab plane and 11.6 along c, with a harmonic mean of 20.0.", "The mean plasma frequency is 2.23 eV for the majority spin and 1.96 eV for the minority spin, which add in squares. In these sums the two spins have 0.44 and 0.13 states per eV and atom, with root-mean-square velocities of 2.73 and 4.40 × 10⁵ m/s. With one relaxation time, the current's spin polarisation is 13%, in favour of the majority spin.", "The remaining notes are on the crystal's structure and ground state.", "DFT often gives a metal weak moments that the real one lacks, so this one's may not be real."]}, "run_times": {"this_property": ["r²SCAN single point with band energies, 7 runs (12 atoms, 600 k-points, spin-polarised): from 15 s (bands at 48 k-points) to 32 s (bands at 576 k-points) on 16 vCPUs (AMD EPYC), summing to 3.0 min.", "BoltzTraP2, band interpolation and Boltzmann transport, 4 runs (12 atoms, 15 bands): from 5 s (48 irreducible k-points) to 11 s (576 irreducible k-points) on 4 vCPUs (AMD EPYC), summing to 28 s.", "Together these used 50 vCPU-minutes."]}}